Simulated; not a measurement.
{"formula": "YZn4", "space_group": "Cmcm", "property": "electric field gradients and quadrupole couplings", "method": {"name": "r²SCAN", "program": "dft", "known_error": "In our tests on 74 crystals, 83 quadrupole couplings of various elements lay typically 10% from the measured ones, and within 25% four times in five, though small ones can be far off."}, "notes": ["The gradients are for atoms at rest. Vzz is the tensor's principal value of largest size. A coupling is the size of eQVzz/h, for the isotope's tabulated quadrupole moment Q (Stone, IAEA, INDC(NDS)-0833, 2021). A site's number counts its element's sites in the structure's order."], "caution": "Some of these results are doubtful; see the notes after them.", "structure": {"cell": {"a": 6.04, "b": 10.113, "c": 5.784}, "sites": [["Y", "4c", 0, 0.2358, 0.25], ["Zn", "4c", 0, 0.6532, 0.25], ["Zn", "4c", 0, 0.8902, 0.25], ["Zn", "8e", 0.2819, 0, 0]], "relaxed_in": "r²SCAN", "starting_structure": "a calculated one from the Alexandria database"}, "values": {"sites": {"Y": {"Vzz_1e21_V_per_m2": 2.22, "asymmetry": 0.59}, "Zn1": {"Vzz_1e21_V_per_m2": -1.71, "asymmetry": 0.37, "Vzz_axis": "along c", "isotope": "67Zn", "quadrupole_coupling_size_MHz": 5.03, "highest_NQR_line_MHz": 1.47}, "Zn2": {"Vzz_1e21_V_per_m2": 1.68, "asymmetry": 0.75, "Vzz_axis": "along c", "isotope": "67Zn", "quadrupole_coupling_size_MHz": 4.95, "highest_NQR_line_MHz": 1.36}, "Zn3": {"Vzz_1e21_V_per_m2": 1.96, "asymmetry": 0.85, "Vzz_axis": "at 45° to its shortest bond (to Zn)", "isotope": "67Zn", "quadrupole_coupling_size_MHz": 5.77, "highest_NQR_line_MHz": 1.56}}}, "ground_state": {"method": "r²SCAN", "program": "dft", "energy_above_hull_meV_per_atom": 10, "magnetic_order": "none"}, "notes_on_the_results": {"notes": ["At Y, a coarser mesh of k-points may change the gradient by up to a quarter, or by 0.04 × 10²¹ V/m² where it is small.", "Where the asymmetry is near 1, Vzz's sign and axis say little."]}, "run_times": {"this_property": ["r²SCAN single point with electric field gradients, 2 runs (10 atoms): 18 s (1,152 k-points) and 26 s (2,352 k-points) on 16 vCPUs (AMD EPYC)."]}}